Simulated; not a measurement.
{"formula": "C16H11Cl2CuN3O2", "space_group": "P-1", "property": "refractive index and optical absorption", "method": {"name": "r²SCAN+rVV10 by independent particles, moved to HSE06's gap, without excitons, local fields, phonons or spin–orbit coupling", "program": "dft", "known_error": "We have no test on magnets, and in our tests on 54 other crystals with direct gaps over 1.2 eV, it missed the refractive index measured below the gap by 3% on average."}, "notes": ["The onsets share the error of HSE06's gap. In our tests on nine magnetic oxides of copper, HSE06's gap was always wider than the measured one, by 1.4 eV on average.", "The remaining notes are on the crystal's structure and ground state.", "r²SCAN binds monovalent Cu in halides too weakly against divalent Cu and the metal, by 0.3 to 0.5 eV for each Cu atom in our tests against measurement. So it makes the real CuCl, CuBr and CuI unstable, and halides with less Cu too stable.", "Without a U, the gap in r²SCAN+rVV10 of a compound with moments on an open d shell can be several times too narrow.", "r²SCAN+rVV10 can choose the wrong magnetic order, or give one to a crystal that really has none."], "caution": "Some of these results are doubtful; see the notes after them.", "values": {"refractive_index_at_long_wavelengths": 1.82, "electronic_permittivity": 3.31, "refractive_index_at_589_nm": 1.87, "refractive_index_at_589_nm_by_polarisation": {"at 33° from c": 1.59, "at 15° from a": 1.99, "at 38° from b": 2.0}, "birefringence_at_long_wavelengths": 0.365, "birefringence_at_589_nm": 0.409, "abbe_number": 21, "onset_of_direct_absorption_at_1_per_μm_eV": 3.3, "onset_above_band_gap_eV": 0.01, "onset_of_direct_absorption_at_10_per_μm_eV": 4.69, "direct_absorption_at_589_nm_per_μm": 0, "efficiency_of_an_ideal_solar_cell_0.5_μm_thick_by_direct_absorption_percent": 1.6}, "structure": {"cell": {"a": 8.279, "b": 9.233, "c": 10.339, "alpha": 83.47, "beta": 85.61, "gamma": 70.65}, "sites": [["Cu", "2i", 0.0846, 0.0995, 0.3782], ["C", "2i", 0.0094, 0.3116, 0.9255], ["C", "2i", 0.0162, 0.1824, 0.0094], ["C", "2i", 0.0792, 0.4104, 0.3352], ["C", "2i", 0.1068, 0.5461, 0.3534], ["C", "2i", 0.1575, 0.3526, 0.8943], ["C", "2i", 0.1691, 0.0939, 0.0672], ["C", "2i", 0.1696, 0.4857, 0.8138], ["C", "2i", 0.2377, 0.5381, 0.4327], ["C", "2i", 0.2696, 0.6826, 0.7458], ["C", "2i", 0.2925, 0.2664, 0.4727], ["C", "2i", 0.3091, 0.2655, 0.958], ["C", "2i", 0.3145, 0.1373, 0.0441], ["C", "2i", 0.3108, 0.535, 0.8163], ["C", "2i", 0.3318, 0.3964, 0.4938], ["C", "2i", 0.3722, 0.7882, 0.7318], ["C", "2i", 0.4662, 0.438, 0.8759], ["O", "2i", 0.3977, 0.5391, 0.1285], ["O", "2i", 0.4572, 0.3018, 0.9406], ["N", "2i", 0.0558, 0.5954, 0.7365], ["N", "2i", 0.116, 0.7174, 0.6971], ["N", "2i", 0.1692, 0.2737, 0.3936], ["H", "2i", 0.0273, 0.6564, 0.3107], ["H", "2i", 0.0988, 0.8486, 0.9689], ["H", "2i", 0.1121, 0.6185, 0.1139], ["H", "2i", 0.1752, -0.0076, 0.1332], ["H", "2i", 0.2608, 0.6444, 0.4464], ["H", "2i", 0.3172, 0.88, 0.7963], ["H", "2i", 0.3612, 0.1531, 0.5178], ["H", "2i", 0.3702, 0.8442, 0.6331], ["H", "2i", 0.4311, 0.0738, 0.0937], ["H", "2i", 0.4345, 0.3833, 0.5577], ["H", "2i", 0.5026, 0.7243, 0.7595], ["Cl", "2i", 0.0415, 0.0768, 0.6363], ["Cl", "2i", 0.3527, 0.9272, 0.3617]], "relaxed_in": "r²SCAN+rVV10", "starting_structure": "a measured one from the Crystallography Open Database"}, "ground_state": {"method": "r²SCAN+rVV10", "program": "dft", "energy_above_hull_meV_per_atom": 270, "magnetic_order": "antiferromagnetic"}, "notes_on_the_results": {"notes": ["Every transition is moved up by 1.77 eV, which makes the least direct gap 3.30 eV, as in HSE06. That is also its band gap, to within 0.02 eV.", "The transition across r²SCAN+rVV10's least direct gap is forbidden or nearly so: its Kane energy 2|p|²/m is under 0.01 eV. The first transition at that point whose mean Kane energy is 1 eV or more lies 1.51 eV higher.", "The polarisations' onsets lie close together: their spread, from where one reaches 1 per μm to where all do, is 0.04 eV.", "Up to 10 eV, the mean ε₂, smoothed by 0.1 eV, has peaks of 3.0 at 4.9 eV, 4.0 at 5.5 eV and 3.4 at 6.9 eV.", "The shift exceeds the gap that it corrects, so the strength of the absorption near the edge is uncertain. Where that absorption is strong, the index is uncertain too, even at long wavelengths. In a magnet one shift for all transitions is crude, and those within an ion's own shell, which colour many such crystals, are missing. Local fields, which are strong in a molecule or a molecular ion, would lower the index most along its bonds, and can halve the birefringence, though they hardly changed a carbonate's."]}, "run_times": {"this_property": ["HSE06 single point with band energies (140 atoms, 4 k-points, bands at 3 k-points, spin-polarised): 5.0 min on 32 vCPUs (Intel Xeon).", "r²SCAN+rVV10 single point with independent-particle optics (140 atoms, 32 k-points, 618 bands, k·p interpolation between the k-points, spin-polarised): 13 min on 16 vCPUs (Intel Xeon).", "r²SCAN+rVV10 single point with independent-particle optics (140 atoms, 32 k-points, 1 k-point for the optics, 182 empty bands, spin-polarised): 9.5 min on 16 vCPUs (Intel Xeon).", "Together these used 8.7 vCPU-hours."]}}